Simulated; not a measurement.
{"formula": "ZnAl", "space_group": "R-3m", "property": "phonon-limited electrical resistivity", "method": {"name": "Harmonic phonons and their coupling to the electrons by linear response in r²SCAN, without spin–orbit coupling, and then the Boltzmann equation, whose result our own script scales to the converged plasma energy", "program": "dft", "known_error": "In our tests it gave 0.35 to 1.6 times the measured resistivities of 37 compounds, and typically 0.85 times."}, "notes": ["The mesh of phonons stands for a supercell 12 Å wide. The electrons' smearing of 0.4 eV, with which the phonons were calculated, can hide a weak charge-density wave. For the sums over the Fermi surface, the phonons and their coupling were interpolated onto a much denser mesh.", "The resistivity that is given without an axis is the inverse of the conductivity's mean over directions, the mean free path is a mean too, and the plasma energy a root mean square.", "In our tests on 20 superconductors, λ in r²SCAN was typically 1.5 times the value inferred from experiment."], "caution": "Some of these results are doubtful; see the notes after them.", "structure": {"cell": {"a": 2.806, "c": 26.819}, "sites": [["Zn", "6c", 0, 0, 0.1263], ["Al", "6c", 0, 0, 0.3762]], "relaxed_in": "r²SCAN", "starting_structure": "a calculated one from the Alexandria database"}, "values": {"resistivity_300K_microohm_cm": 4.2, "resistivity_by_axis_300K_microohm_cm": {"a": 4.5, "c": 3.8}, "resistivity_rise_300K_percent_per_K": 0.37, "resistivity_77K_microohm_cm": 0.64, "resistivity_of_8nm_wire_along_best_of_three_axes_300K_microohm_cm": 9.7, "current_weighted_mean_free_path_300K_nm": 17, "drude_lifetime_300K_fs": 11, "electronic_thermal_conductivity_by_wiedemann_franz_300K_W_per_m_K": 170, "plasma_energy_eV": 10.4, "plasma_energy_by_axis_eV": {"a": 10, "c": 11}, "root_mean_square_fermi_speed_1e6_m_per_s": 1.47, "states_of_both_spins_at_fermi_level_per_eV_per_atom": 0.29, "electron_phonon_coupling_lambda": 0.43, "transport_electron_phonon_coupling": 0.41, "phonon_energy_below_which_half_of_the_transport_coupling_lies_meV": 17, "phonon_energy_below_which_half_of_the_resistivity_at_77K_lies_meV": 12}, "ground_state": {"method": "r²SCAN", "program": "dft", "energy_above_hull_meV_per_atom": 24, "magnetic_order": "none"}, "notes_on_the_results": {"notes": ["In μΩ cm, the resistivity is 1207 times the transport coupling, λ_tr, over the square of the plasma energy in eV, times 0.94 for how fully 300 K excites the phonons, and times 0.99 for the rest: the current favours the states that scatter least, and the bands change within kT of the Fermi level. The rise with temperature and the value at 77 K are by Ziman's formula, which at 77 K lay 10 to 80% above the full Boltzmann equation in our tests.", "The wire is a square one along c, the best of three directions at right angles, whose walls scatter every electron diffusely. Wires in other directions may differ: in our two tests on cubic metals, they gave up to 7% more in NiAl, and about twice as much in ReO₃.", "The mean free path isn't scaled to the converged plasma energy, and its convergence with the mesh for the Fermi surface wasn't checked. With an eighth of the points on the mesh for the Fermi surface, the resistivity comes out within 1%, and the wire's differs by under 1%. The full mesh's density of states is within 3% of the converged one. The phonons' own mesh wasn't refined. The phonons were calculated directly at none of the wavevectors that would double the primitive cell, so an instability there could be missed.", "The remaining notes are on the crystal's structure and ground state.", "Learned potentials relaxed some other structures of this formula and put them higher, and DFT didn't calculate them, so one may still be lower."]}, "run_times": {"this_property": ["r²SCAN single point (4 atoms, 128 k-points): 13 s on 4 vCPUs (Intel Xeon).", "r²SCAN relaxation (4 atoms, 675 k-points, 4 steps): 10 s on 4 vCPUs (Intel Xeon).", "r²SCAN relaxation (4 atoms, 3,456 k-points, 5 steps): 11 s on 16 vCPUs (Intel Xeon).", "r²SCAN DFPT electron–phonon coupling with its ground state, Boltzmann resistivity and Eliashberg equations (4 atoms, 675 k-points, 25-point q-mesh, 12,800-point fine k- and q-mesh): 38 min on 16 vCPUs (Intel Xeon).", "Together these used 10 vCPU-hours."]}}